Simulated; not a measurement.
{"formula": "RbCl", "space_group": "Fm-3m", "property": "relaxed structure and ground state", "method": {"name": "LDA", "program": "dft", "in_general": "The crystal is relaxed with density functional theory in a plane-wave PAW code, using LDA, the local density approximation, with spin. DFT starts from a learned potential's guess (PET-MAD or PET-OMat) where that lies near the starting structure, and from the starting structure too where the guess goes far. A few collinear magnetic orders are tried wherever a moment survives, and the relaxation keeps the starting symmetry unless such an order lowers it. All this is at 0 K, for perfectly ordered crystals, without zero-point energy, spin–orbit coupling, a Hubbard U or long-range dispersion forces.", "caveats": ["Its PAW files were made for PBE, and in tests two programs' LDA formation energies typically differed by 0.01 eV per atom, and by 0.02 in oxides."]}, "values": {"volume_Å3_per_atom": 32.42, "density_g_per_cm3": 3.1, "formation_energy_eV_per_atom": -2.118, "band_gap_eV": 4.85, "least_direct_gap_eV": 4.85, "magnetic_order": "none"}, "structure": {"cell": {"a": 6.377}, "sites": [["Rb", "4a", 0, 0, 0], ["Cl", "4b", 0.5, 0.5, 0.5]], "relaxed_in": "LDA", "starting_structure": "a measured one from the Crystallography Open Database", "before_relaxation": {"space_group": "Fm-3m", "cell": {"a": 6.579}, "sites": [["Rb", "4a", 0, 0, 0], ["Cl", "4b", 0.5, 0.5, 0.5]]}}, "measured": ["Measured at an unlisted temperature: a = 6.579 Å (source paper unknown; COD 9009736). That cell is probably in the old kX units, and so may be 0.2% too short. The relaxed volume is 8.9% smaller."], "notes_on_the_results": {"notes": ["Relaxed RbCl: space group Fm-3m, 2 atoms in the primitive cell, 32.42 Å³ per atom, 3.10 g/cm³", "Neighbours: Rb has 6 Cl at 3.19 Å [RbCl₆ octahedron]. Cl has 6 Rb at 3.19 Å.", "Formation energy: −2.118 eV per atom, from bcc Rb (space group Im-3m) and Cl₂ molecules.", "Magnetism: no moments survive from a start with parallel spins.", "Band gap (LDA): 4.85 eV, direct, at Γ."]}, "run_times": {"this_calculation": ["LDA single point, 2 runs (2 atoms): 1 s (8×8×8 k-mesh) and 2 s (5×5×5 k-mesh, spin-polarised) on 4 vCPUs (Intel Xeon).", "LDA relaxation (2 atoms, 5×5×5 k-mesh, 5 steps): 2 s on 4 vCPUs (Intel Xeon).", "LDA single point with band energies, 2 runs (2 atoms, 5×5×5 k-mesh): 1 s (bands at 47 k-points) and 2 s (bands at 2 k-points) on 4 vCPUs (Intel Xeon).", "Together these used 32 vCPU-seconds."]}}